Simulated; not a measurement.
{"formula": "LaRuRhGa2", "space_group": "I-4m2", "property": "Mössbauer parameters", "of": {"nucleus": "99Ru"}, "method": {"name": "r²SCAN", "program": "dft", "known_error": "In our tests its isomer shifts missed 11 measured ones by 0.06 mm/s on average, of a range of 1.9."}, "notes": ["The parameters are for atoms at rest. Velocities are for the γ ray of 89.4 keV. The coupling is eQVzz, for the excited level's tabulated quadrupole moment Q of +231 mb (Stone, IAEA, INDC(NDS)-0833, 2021).", "The isomer shift is against Ru metal, from the density at the nucleus by a straight line that is fitted to the measured shifts of 11 sites. Four of those are complex ions, which we calculated in salts of our own choice. We haven't compared this nucleus's calculated couplings with measured ones."], "structure": {"cell": {"a": 4.419, "c": 9.624}, "sites": [["La", "2a", 0, 0, 0], ["Ru", "2c", 0, 0.5, 0.25], ["Rh", "2d", 0, 0.5, 0.75], ["Ga", "4e", 0, 0, 0.3638]], "relaxed_in": "r²SCAN", "starting_structure": "a calculated one from the Alexandria database"}, "values": {"sites": {"Ru": {"isomer_shift_mm_per_s": -0.38, "quadrupole_coupling_mm_per_s": 0.56, "Vzz_1e21_V_per_m2": 7.28, "asymmetry": 0, "Vzz_axis": "along c"}}}, "ground_state": {"method": "r²SCAN", "program": "dft", "energy_above_hull_meV_per_atom": 0, "magnetic_order": "none"}, "notes_on_the_results": {"notes": ["By Löwdin's projections, Ru's d orbitals hold 7.52 electrons, and dxy + dx²−y² − (dxz + dyz)/2 − dz² is −0.21, with z along the axis of Vzz. These counts move charge from anions to cations, so they compare only between sites with like neighbours, and to about 0.03 electron. A positive imbalance makes Vzz more positive, but uneven p orbitals, which aren't counted, often outweigh it."]}, "run_times": {"this_property": ["r²SCAN single point with electric field gradients, 2 runs (5 atoms): 25 s (2,025 k-points) and 53 s (4,500 k-points) on 4 vCPUs (AMD EPYC).", "r²SCAN single point (5 atoms, 972 k-points): 22 s on 4 vCPUs (AMD EPYC).", "Together these used 6.7 vCPU-minutes."]}}